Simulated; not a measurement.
{"subject": "Diffusion of one Cu adatom at a close-packed step of V(110)", "series": ["Adatoms at a close-packed step of V(110), in which the adatom changes", "Cu adatoms at a close-packed step of metals' bcc (110) faces, in which the substrate's metal changes"], "substrate": "The cell has V₈₀ and one adatom, in 10.25 × 11.07 Å at 90°, and is 24.1 Å high. It was cut from the bcc crystal (a = 2.959 Å in PBEsol), with close-packed rows along x, and its lowest 40 atoms are held. The slab is the vicinal (5 4 1) face, whose straight steps have no kinks and lie only four or five rows apart. In PBEsol the slab's moments of over 0.3 μB are all parallel. The clean slab was relaxed in each semilocal method, also from one random shake, which found nothing lower by over 0.02 eV. No other reconstruction was tried, whatever the real face does.", "method": {"PBEsol": "Plane-wave PAW in the DFT code, with a cutoff of 420 eV (the middle of a smooth one), 3 × 3 k-points centred on Γ, Gaussian smearing of 0.15 eV extrapolated to zero, and a dipole correction. Spin is collinear, with a free moment. Each site and saddle is converged to 0.03 eV/Å on DFT's own forces, and each saddle's DFT curvature along its path is negative or nearly zero, unless a doubt says otherwise. Forces had an SCF tolerance of 1e-6 eV an atom, which is looser than the default. Each energy had the default, and the program's search for lower electronic states. In a magnetic slab that search keeps the order of the slab's moments.", "r²SCAN+rVV10": "Converged in the same way at its own lattice constant (+0.6%), with a cutoff of 450 eV. PBEsol's points didn't give its barriers, so it had a search of its own, from those paths.", "RPBE": "Converged in the same way at its own lattice constant (+2.1%), with a cutoff of 420 eV. Its points began at PBEsol's, and it had no search of its own for other sites or paths.", "search": "The learned potential PET-OMat-S v1.0.0 and then PET-MAD-S v1.6.0, corrected to this case's 43 PBEsol points, proposed the structures. From 21 unlike places it found 4 sites and traced 5 paths between sites, and 2 exchanges with one surface atom, of which DFT followed the lowest if it came within about 0.6 eV of the hops. Every energy here is DFT's, but which sites a saddle joins, and the stability of each point in other directions, rest on that corrected potential.", "left_out": "The energies have no zero-point or thermal part, and no spin–orbit coupling. The cell is neutral, and the surface has no defects but those named."}, "known_errors": ["Against 5 measured barriers along steps, r²SCAN+rVV10's median error is 35% (0.27 eV), and against 10 measured Ehrlich–Schwoebel barriers it is 0.15 eV (120% of their mean size), with 0.68 eV the worst. PBEsol's are 39% and 136%, and RPBE's 30% and 98%. Always guessing the median measured value would err by 18% and 0.05 eV (44%), so both miss our marks. It was noticed afterwards that one measured descent probably counts from a trap at the step's brink. Counted so, r²SCAN+rVV10's median error falls to 0.10 eV (85%), which still misses. Real steps have kinks, at which descent can be easier. On flat faces, mostly of metals, r²SCAN+rVV10's barriers have a median error of 26% against 87 measurements, which misses our mark of 20%.", "Against 26 measured adsorption energies of metal atoms, nearly all on metals, r²SCAN+rVV10's median error is 26% (0.53 eV; always guessing the measured median gives 15%), and it binds too strongly in 21. That misses our mark of 10%.", "A harder search from other starts, begun on another potential, was made for 7 random cases of this sort (1 slower one had not ended, and may do worse). It changed none of 27 barriers by over 0.03 eV, and 1 more had a value in only one of the searches. Rearranged structures are only met by chance, and it met one over 0.1 eV below the usual search's lowest in none of those cases.", "In 4 random cases at steps, one more layer with a finer k-mesh and more vacuum changed barriers by a mean of 0.02 eV (4% of their mean size) and at most 0.05 eV, and adsorption energies by a mean of 0.01 eV (1% or less of their mean size) and at most 0.01 eV. It changed one case's Ehrlich–Schwoebel barriers by more, from +0.09 to -0.06 eV by a hop, and from -0.07 to -0.16 by exchange. Wider terraces weren't tried. "], "meanings": "An adsorption energy is from the clean slab and the free atom, and is negative where the atom binds. The terrace's hop runs along the step, between the first and second rows behind the edge's own. A barrier for descending counts from the lowest site at the brink, or from the terrace's if the brink has none. An Ehrlich–Schwoebel barrier is the descent's saddle less that of the terrace's hop. In an exchange the adatom takes the place of an atom of the edge, and pushes it out to the step's foot. Exchange on the terrace and along the foot isn't covered, though on some (100) faces it is the terrace's easier move.", "doubts": ["Some of these results are doubtful; see the notes after them."], "energies_eV": {"barrier for hopping on the terrace": {"PBEsol": 0.225, "RPBE": 0.201}, "barrier for hopping along the step's foot": {"PBEsol": 0.272, "r²SCAN+rVV10": 0.242, "RPBE": 0.222}, "barrier for descending by a hop": {"PBEsol": 0.768, "r²SCAN+rVV10": 1.022, "RPBE": 0.659}, "Ehrlich–Schwoebel barrier, by a hop": {"PBEsol": 0.692, "r²SCAN+rVV10": 0.905, "RPBE": 0.602}, "barrier for descending by exchange": {"PBEsol": 0.5, "r²SCAN+rVV10": 0.386, "RPBE": 0.469}, "Ehrlich–Schwoebel barrier, by exchange": {"PBEsol": 0.424, "r²SCAN+rVV10": 0.268, "RPBE": 0.411}, "energy at the step's foot, from the terrace": {"PBEsol": -0.437, "r²SCAN+rVV10": -0.225, "RPBE": -0.262}, "adsorption energy at the step's foot": {"PBEsol": -4.302, "r²SCAN+rVV10": -4.161, "RPBE": -3.397}}, "agreement_between_methods": ["The barrier for hopping along the step's foot spans 0.050 eV among these 3 methods, or 20% of their mean size.", "The adsorption energy at the step's foot spans 0.905 eV among these 3 methods, or 23% of their mean size.", "Of descent by a hop and descent by exchange, descent by exchange is lower in PBEsol, r²SCAN+rVV10 and RPBE.", "They agree on the sign of each energy that more than one of them gives."], "rates_per_second": {"about": "At 25, 100, 250 and 400 °C, for crossing one copy of that saddle from the site that its barrier counts from, by transition-state theory with no tunnelling or recrossing. Every method takes PBEsol's prefactors, which treat the adatom alone, on a held slab, as a quantum harmonic oscillator. The prefactors haven't been checked against measurements, and an error of 0.1 eV in a barrier changes a rate 49-fold at 25 °C and 5.6-fold at 400 °C.", "hopping on the terrace": {"prefactor": "1.6e12, 1.6e12, 1.6e12, 1.6e12 (from vibrations of 1.6, 3.2 and 5.4 THz at the site, and 3.1 and 5.5 THz across the saddle)", "PBEsol": "2.4e8, 1.4e9, 1.1e10, 3.2e10", "r²SCAN+rVV10": "2.0e7, 1.9e8, 2.5e9, 1.0e10", "RPBE": "6.2e8, 3.0e9, 1.8e10, 4.9e10", "fastest_over_slowest": "32, 16, 7.2, 4.6"}, "hopping along the step's foot": {"prefactor": "2.5e12, 2.5e12, 2.5e12, 2.5e12 (from vibrations of 2.4, 3.7 and 5.1 THz at the site, and 3.6 and 5.2 THz across the saddle)", "PBEsol": "6.3e7, 5.3e8, 5.9e9, 2.3e10", "r²SCAN+rVV10": "2.0e8, 1.3e9, 1.2e10, 3.8e10", "RPBE": "4.4e8, 2.5e9, 1.8e10, 5.4e10", "fastest_over_slowest": "7, 4.7, 3, 2.4"}, "descending by a hop": {"prefactor": "2.2e12, 2.2e12, 2.2e12, 2.2e12 (from vibrations of 1.9, 3.0 and 5.3 THz at the site, and 2.7 and 5.2 THz across the saddle)", "PBEsol": "2.3e-1, 9.1e1, 8.6e4, 3.8e6", "r²SCAN+rVV10": "1.1e-5, 3.4e-2, 3.1e2, 4.8e4", "RPBE": "1.6e1, 2.7e3, 9.6e5, 2.5e7", "fastest_over_slowest": "1.4e6, 8.0e4, 3.1e3, 5.2e2"}, "descending by exchange": {"prefactor": "1.6e12, 1.6e12, 1.6e12, 1.6e12 (assumed to be that for hopping on the terrace, so these rates may be tenfold off or more)", "PBEsol": "5.5e3, 2.7e5, 2.4e7, 2.8e8", "r²SCAN+rVV10": "4.6e5, 9.5e6, 3.0e8, 2.0e9", "RPBE": "1.8e4, 7.2e5, 4.7e7, 4.8e8", "fastest_over_slowest": "85, 35, 13, 7.1"}}, "sites_and_saddles_in_PBEsol": {"terrace site": {"nearest_neighbours_A": "1 V at 2.42, 1 V at 2.44, 1 V at 2.70, 1 V at 2.76", "distance_beyond_the_edge's_row_A": -3.57, "height_over_the_edge's_row_A": 2.0, "most_displaced_atom_of_the_slab": "V, by 0.08 Å", "adatom's_Bader_charge_e": -0.44, "adatom's_Hirshfeld_moment_muB_along_the_top_layer's": 0.0, "change_in_the_work_function_eV": -0.17, "atoms_around_the_adatom_A": "Cu 0.00 0.00 0.00; V 0.94 0.86 -2.06; V -0.87 -1.62 -1.60; V -1.62 0.80 -2.00; V 1.67 -1.53 -1.58; V 0.04 -0.71 -3.78; V 0.12 3.17 -2.39; V -3.38 -1.59 -1.60; V 0.00 -3.88 -1.27; V 3.46 0.83 -2.04"}, "saddle on the terrace": {"energy_over_the_terrace_site_eV": 0.225, "nearest_neighbours_A": "1 V at 2.37, 1 V at 2.39", "distance_beyond_the_edge's_row_A": -3.55, "height_over_the_edge's_row_A": 2.03, "most_displaced_atom_of_the_slab": "V, by 0.14 Å", "adatom's_Bader_charge_e": -0.43, "adatom's_Hirshfeld_moment_muB_along_the_top_layer's": 0.0, "change_in_the_work_function_eV": -0.17, "adatom's_rough_share_of_the_motion_along_the_path": 0.96, "atoms_around_the_adatom_A": "Cu 0.00 0.00 0.00; V -0.43 0.91 -2.15; V 0.46 -1.63 -1.69; V -2.06 -1.51 -1.57; V 2.11 0.82 -2.00; V -2.95 0.86 -2.07; V 2.98 -1.57 -1.63; V -1.26 -0.68 -3.81; V 1.30 -0.69 -3.80"}, "site at the brink": {"energy_over_the_terrace_site_eV": 0.149, "nearest_neighbours_A": "1 V at 2.44, 1 V at 2.46, 1 V at 2.62, 1 V at 2.78", "distance_beyond_the_edge's_row_A": -1.14, "height_over_the_edge's_row_A": 1.94, "most_displaced_atom_of_the_slab": "V, by 0.17 Å", "adatom's_Bader_charge_e": -0.46, "adatom's_Hirshfeld_moment_muB_along_the_top_layer's": 0.01, "change_in_the_work_function_eV": -0.1, "atoms_around_the_adatom_A": "Cu 0.00 0.00 0.00; V 1.05 0.88 -2.02; V -0.65 -1.63 -1.72; V -1.52 0.81 -1.97; V 1.84 -1.36 -1.59; V -3.19 -1.35 -1.64; V 0.19 -0.72 -3.77; V 0.22 3.19 -2.43; V 3.56 0.82 -2.00"}, "saddle of the descent by a hop": {"energy_over_the_terrace_site_eV": 0.917, "nearest_neighbours_A": "1 V at 2.42, 1 V at 2.43", "distance_beyond_the_edge's_row_A": 1.02, "height_over_the_edge's_row_A": 1.81, "most_displaced_atom_of_the_slab": "V, by 0.06 Å", "adatom's_Bader_charge_e": -0.34, "adatom's_Hirshfeld_moment_muB_along_the_top_layer's": 0.0, "change_in_the_work_function_eV": -0.07, "adatom's_rough_share_of_the_motion_along_the_path": 0.96, "atoms_around_the_adatom_A": "Cu 0.00 0.00 0.00; V 1.29 0.68 -1.93; V -1.25 0.69 -1.96; V 0.48 -0.95 -3.54; V 0.43 2.97 -2.26; V -2.10 -0.96 -3.57"}, "saddle of the descent by exchange": {"energy_over_the_terrace_site_eV": 0.649, "nearest_neighbours_A": "1 V at 2.44, 1 V at 2.47, 1 V at 2.56, 1 V at 2.65, 1 V at 2.78, 1 V at 2.81", "distance_beyond_the_edge's_row_A": -0.6, "height_over_the_edge's_row_A": 1.02, "most_displaced_atom_of_the_slab": "V, by 1.55 Å, with its neighbours 1 V at 2.09, 1 V at 2.37 Å", "adatom's_Bader_charge_e": -0.67, "adatom's_Hirshfeld_moment_muB_along_the_top_layer's": 0.04, "change_in_the_work_function_eV": 0.05, "adatom's_rough_share_of_the_motion_along_the_path": 0.28, "atoms_around_the_adatom_A": "Cu 0.00 0.00 0.00; V -0.01 -2.31 -0.78; V -1.16 1.76 -1.28; V 1.55 1.65 -1.20; V 2.39 -0.75 -0.85; V -2.51 -0.65 -0.99; V 0.64 -0.05 -2.74; V -1.91 0.06 -3.01; V -1.07 -2.41 -2.58; V 1.61 -2.41 -2.50; V -0.18 2.42 -3.37; V -3.64 1.62 -1.20"}, "site at the step's foot": {"energy_over_the_terrace_site_eV": -0.437, "nearest_neighbours_A": "1 V at 2.40, 1 V at 2.54, 1 V at 2.59, 1 V at 2.68, 1 V at 2.82, 1 V at 2.88", "distance_beyond_the_edge's_row_A": 2.35, "height_over_the_edge's_row_A": 0.02, "most_displaced_atom_of_the_slab": "V, by 0.16 Å", "adatom's_Bader_charge_e": -0.58, "adatom's_Hirshfeld_moment_muB_along_the_top_layer's": 0.0, "change_in_the_work_function_eV": 0.01, "atoms_around_the_adatom_A": "Cu 0.00 0.00 0.00; V 0.91 0.72 -2.10; V -0.80 -1.78 -1.63; V -0.82 2.43 -0.39; V -1.68 0.67 -1.98; V 1.63 2.26 -0.43; V 1.75 -1.66 -1.57; V 0.04 -0.85 -3.83; V -0.01 3.09 -2.55; V 3.40 0.71 -2.02; V -3.37 2.19 -0.50; V -3.34 -1.67 -1.58"}, "saddle along the step's foot": {"energy_over_the_terrace_site_eV": -0.165, "nearest_neighbours_A": "1 V at 2.37, 1 V at 2.51, 1 V at 2.55", "distance_beyond_the_edge's_row_A": 2.4, "height_over_the_edge's_row_A": 0.1, "most_displaced_atom_of_the_slab": "V, by 0.21 Å", "adatom's_Bader_charge_e": -0.52, "adatom's_Hirshfeld_moment_muB_along_the_top_layer's": 0.0, "change_in_the_work_function_eV": 0.0, "adatom's_rough_share_of_the_motion_along_the_path": 0.94, "atoms_around_the_adatom_A": "Cu 0.00 0.00 0.00; V -0.50 0.74 -2.19; V 0.48 -1.73 -1.75; V 0.37 2.47 -0.52; V 2.08 0.74 -2.06; V -2.05 -1.61 -1.64; V -2.11 2.17 -0.58; V 2.87 2.38 -0.49; V 3.00 -1.66 -1.66; V -3.06 0.74 -2.17; V 1.27 -0.80 -3.92"}}, "clean_surface": {"work_function_eV": {"PBEsol": 4.48, "r²SCAN+rVV10": 4.45, "RPBE": 4.24}, "largest_Hirshfeld_moment_of_an_atom_muB": {"PBEsol": 0.64, "r²SCAN+rVV10": 2.31, "RPBE": 1.67}}, "free_atom": {"moment_muB": {"PBEsol": 1.0, "r²SCAN+rVV10": 1.0, "RPBE": 1.0}}, "notes_on_the_results": {"doubts": ["The separate search in r²SCAN+rVV10 gave a lower barrier for descending by exchange. Its saddle isn't quite PBEsol's, so the difference may be a missed path's, and not the functional's.", "For the terrace site and saddle on the terrace, the program warned in r²SCAN+rVV10 that a lower magnetic order may exist.", "For the clean slab, the program warned in RPBE of saddle point.", "For the terrace site, the program warned in RPBE that it couldn't confirm the electronic state as the lowest."]}, "run_times": ["r²SCAN+rVV10 relaxation of a bulk metal in the DFT code (1 atoms): 10 s on 8 vCPUs (AMD EPYC).", "r²SCAN+rVV10 relaxation of a clean slab (80 atoms): 12,886 s on 16 vCPUs (AMD EPYC).", "PBEsol relaxation of a bulk metal in the DFT code (1 atoms): 11 s on 8 vCPUs (AMD EPYC).", "PBEsol relaxation of a clean slab, 2 runs (80 atoms): 578 to 2,533 s each on 16 vCPUs (Intel Xeon).", "search for sites and paths on the learned potential PET-OMat-S v1.0.0 (81 atoms): 292 s on 8 vCPUs (AMD EPYC).", "PBEsol single points that steer the search in the DFT code, 8 runs (81 atoms): 18 to 25 s each on one H100.", "search for sites and paths on the learned potential PET-MAD-S v1.6.0, corrected to the DFT points so far, 7 runs (81 atoms): 159 to 2,514 s each on 8 vCPUs (AMD EPYC, Intel Xeon).", "PBEsol points that settle a minimum, and its search for lower states, in the DFT code, 3 runs (81 atoms): 49 to 58 s each on one H100.", "PBEsol points that settle a saddle, and its search for lower states, in the DFT code, 4 runs (81 atoms): 55 to 93 s each on one H100.", "PBEsol single point of a clean slab, with the search for lower states, in the DFT code (80 atoms): 1,131 s on 16 vCPUs (Intel Xeon 6975P-C).", "PBEsol states of a free atom in the DFT code (1 atoms): 11 s on 8 vCPUs (AMD EPYC).", "PBEsol single points for the adatom's vibrations in the DFT code, 6 runs (81 atoms): 34 to 48 s each on one H100.", "r²SCAN+rVV10 single point of a clean slab, with the search for lower states, in the DFT code (80 atoms): 1,281 s on 16 vCPUs (AMD EPYC 9755).", "r²SCAN+rVV10 states of a free atom in the DFT code (1 atoms): 31 s on 8 vCPUs (AMD EPYC).", "r²SCAN+rVV10 points that settle a minimum, and its search for lower states, in the DFT code, 6 runs (81 atoms): 62 to 166 s each on one H100.", "r²SCAN+rVV10 points that settle a saddle, and its search for lower states, in the DFT code, 7 runs (81 atoms): 69 to 182 s each on one H100.", "r²SCAN+rVV10 single points that steer the search in the DFT code, 15 runs (81 atoms): 14 to 82 s each on one H100.", "search for sites and paths on the learned potential PET-MAD-S v1.6.0, corrected to the DFT points so far, 3 runs (81 atoms): 328 to 650 s each on 16 vCPUs (AMD EPYC, Intel Xeon).", "RPBE relaxation of a bulk metal in the DFT code (1 atoms): 10 s on 8 vCPUs (AMD EPYC).", "RPBE relaxation of a clean slab, 2 runs (80 atoms): 607 to 1,824 s each on 16 vCPUs (AMD EPYC 9755, Intel Xeon 6975P-C).", "RPBE single point of a clean slab, with the search for lower states, in the DFT code (80 atoms): 1,165 s on 16 vCPUs (Intel Xeon 6975P-C).", "RPBE states of a free atom in the DFT code (1 atoms): 11 s on 8 vCPUs (AMD EPYC).", "RPBE points that settle a minimum, and its search for lower states, in the DFT code, 3 runs (81 atoms): 73 to 133 s each on one H100.", "RPBE points that settle a saddle, and its search for lower states, in the DFT code, 4 runs (81 atoms): 82 to 142 s each on one H100."]}